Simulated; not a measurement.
{"formula": "La6AuIn2", "space_group": "P-62m", "property": "relaxed structure and formation energy", "method": {"name": "r²SCAN", "program": "our DFT code", "known_error": "On alloys and other crystals with few anions or none in our tests, it missed measured formation enthalpies by 0.05 eV per atom and volumes by 1.5% on average. Its competing phases and elements may have used any of our builds. Put on one zero, their energies agreed within 0.13 meV per atom in nine of ten, but about one magnetic run in fifty ended in another state."}, "notes": ["The values with spin–orbit coupling rest on a further run, with no atom moved and the spins started along c. All the others leave it out. In our tests on six compounds, our DFT code and VASP differed by 0.01 eV per atom on average in the coupling's effect on the formation energy.", "The hull is built from a list of measured and predicted phases of these elements, in the same method. Most of those were relaxed by a learned potential and then loosely by DFT, which in a few left the potential's cell as it was.", "In our tests the cohesive energies of 22 transition metals missed by 0.4 eV per atom on average, and a compound carries its elements' errors in proportion.", "The states at the Fermi level are averaged over about 0.1 eV.", "A label such as La1 counts that element's sites, in the structure's order.", "The formation energy is relative to double hcp La, fcc Au and tetragonal In.", "Our list of phases has no other structure of this formula, so none was compared.", "r²SCAN can give a metal moments that are too large, or that the real one lacks, and can choose the wrong order."], "caution": "Some of these results are doubtful; see the notes after them.", "structure": {"cell": {"a": 9.252, "c": 3.976}, "sites": [["La", "3f", 0.4016, 0, 0], ["La", "3g", 0.7453, 0, 0.5], ["Au", "1a", 0, 0, 0], ["In", "2d", "1/3", "2/3", 0.5]], "relaxed_in": "r²SCAN", "before_relaxation": {"source": "a calculated one from the Alexandria database", "space_group": "P-62m", "cell": {"a": 9.238, "c": 3.906}, "sites": [["La", "3f", 0.3972, 0, 0], ["La", "3g", 0.7388, 0, 0.5], ["Au", "1a", 0, 0, 0], ["In", "2d", "1/3", "2/3", 0.5]]}}, "values": {"formation_energy_eV_per_atom": -0.51, "energy_above_hull_meV_per_atom": 31, "cohesive_energy_eV_per_atom": 4.04, "band_gap_eV": 0.0, "states_at_fermi_level_per_eV_per_atom": 1.01, "unenhanced_sommerfeld_coefficient_mJ_per_K2_per_mol_of_atoms": 2.39, "density_g_per_cm3": 7.1, "volume_Å3_per_atom": 32.75, "magnetic_order": "ferrimagnetic", "kind_of_order_is_decided_in_this_method": false, "net_moment_μB_per_formula_unit": 0.95, "formation_energy_with_spin_orbit_eV_per_atom": -0.521, "band_gap_with_spin_orbit_eV": 0.0, "states_at_fermi_level_with_spin_orbit_per_eV_per_atom": 1.03, "dimensions_of_bonding": 3, "is_polar": false, "nearest_neighbours_Å": {"La–Au": 3.08, "La–In": 3.45}, "neighbours": {"La1": "4 In at 3.45 Å, 1 Au at 3.72 Å and 8 La (2 at 3.75, 4 at 3.81 and 2 at 3.98 Å)", "La2": "2 Au at 3.08 Å (80° apart), 2 In at 3.50 Å and 10 La at 3.75 to 4.08 Å", "Au": "9 La (6 at 3.08 and 3 at 3.72 Å)", "In": "9 La (6 at 3.45 and 3 at 3.50 Å)"}, "shortest_distances_of_other_pairs_Å": {"Au–Au": 3.98, "In–In": 3.98}, "lowest_mixture_of_other_formulas": [{"formula": "La5In3", "space_group": "I4/mcm", "share_of_atoms": 0.444, "formation_energy_eV_per_atom": -0.547, "structure_is_by_analogy": true}, {"formula": "La2Au", "space_group": "Pnma", "share_of_atoms": 0.333, "formation_energy_eV_per_atom": -0.632, "structure_is_from": "the Materials Project"}, {"formula": "La3In", "space_group": "P6_3/mmc", "share_of_atoms": 0.222, "formation_energy_eV_per_atom": -0.392, "structure_is_by_analogy": true}], "energy_above_that_mixture_meV_per_atom": 31}, "notes_on_the_results": {"notes": ["DFT reaches this structure both by itself and after a learned potential has taken the relaxation's first steps. No distortion of lower symmetry was looked for, except any that an order of spins or orbitals brings, so the crystal may be unstable against one.", "The La₃In in the mixture lies 6 meV per atom below a measured form, which is in space group Pm-3m (COD 1538828).", "The magnetic order is undecided, since the lowest states are too close to rank with confidence.", "In its magnetic order, a distortion shifts atoms by up to 0.04 Å, which is averaged out in the structure that is given."]}, "run_times": {"relaxation_and_ground_state": ["The learned potential PET-MAD, first guess at the structure, which DFT may not use (9 atoms): 15 s on 4 vCPUs (AMD EPYC).", "Our DFT code, r²SCAN single point, 11 runs (9 atoms): from 15 s (144 k-points, light settings) to 2.5 min (144 k-points, spin-polarised, light settings) on 4 vCPUs (AMD EPYC), summing to 15 min.", "Our DFT code, r²SCAN single point, 6 runs (spin-polarised): from 39 s (9 atoms, 144 k-points, light settings) to 3.0 min (18 atoms, 216 k-points) on 16 vCPUs (AMD EPYC), summing to 7.8 min.", "Our DFT code, r²SCAN relaxation, 5 runs (spin-polarised): from 58 s (9 atoms, 225 k-points, 7 steps) to 2.7 min (9 atoms, 432 k-points, 5 steps) on 16 vCPUs (AMD EPYC), summing to 9.3 min.", "Our DFT code, r²SCAN relaxation (9 atoms, 63 k-points, spin-polarised, 7 steps): 2.1 min on 4 vCPUs (AMD EPYC).", "Our DFT code, r²SCAN single point with band energies (9 atoms, 432 k-points, bands at 130 k-points, spin-polarised): 1.9 min on 16 vCPUs (AMD EPYC).", "Our DFT code, r²SCAN single point with density of states (9 atoms, 64 k-points, 512-point k-mesh for the density of states, spin-polarised): 38 s on 16 vCPUs (AMD EPYC).", "Our DFT code, r²SCAN+SOC single point with density of states (9 atoms, 64 k-points, 512-point k-mesh for the density of states): 2.1 min on 16 vCPUs (AMD EPYC).", "Together these used 7.0 vCPU-hours."]}}